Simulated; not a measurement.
{"material": "amorphous Ti₀.₆Zn₀.₄O₁.₆ on GaN", "family": "amorphous insulators on GaN and silicon carbide", "design": {"channel": "GaN", "host": "Ti", "guest": "Zn", "share": 0.4, "nitrogen": 0}, "what": "one periodic stack of amorphous Ti₀.₆Zn₀.₄O₁.₆ and GaN(0001), with two interfaces", "formula": "Ga120Ti27Zn18H18N120O81", "method": "Quenched from the melt with the learned potential PET-MAD, and partly relaxed in r²SCAN with the channel's inner planes held. The barriers use this stack's line-up, HSE06 edges for the channel, and dielectric-dependent PBE0 edges for the vibrating glass. The channel is two mirrored halves, whose backs are capped with hydrogen and face each other across a gap.", "check_against_measurements": {"summary": "Barriers for holes were compared with 18 photoemission values from three groups, mostly of simple oxides on GaN. A change of insulator within one group's values was 0.63 eV off, against 1.03 eV for predicting no change, but among the metal oxides alone it was hardly better than predicting no change. Barriers for electrons failed the same check (1.6 eV off, no better than no change), and oxynitrides, the interface's own dipole and the other properties are unchecked.", "properties": {"barrier for holes": {"bar": "missed, with an error in a change of 0.63 eV, where 0.5 was allowed and predicting no change gives 1.03", "least_change_taken_as_resolved": "0.65 eV"}}, "failed": {"barrier for electrons": "an error in a change of 1.63 eV, against a bar of 0.50 and 1.60 for predicting no change"}}, "caveats": ["The hybrid's gaps of these glasses can miss those of real films by about 2 eV either way. Silica's is 9.9 eV against a measured 8.9 (Afanas'ev and Stesmans, 2000), and MgO's barriers on GaN are 2.3 eV for holes and 0.1 for electrons, against a measured 1.2 and 2.8 (Supardan and colleagues, 2019)."], "caution": "Some of these results are doubtful; see the notes after them.", "against_photoemission": "This very pair wasn't compared. In the check's TiO₂ on GaN, the insulator's conduction edge over the channel's valence edge is 0.53 eV above one group's measured value, and the barrier for holes is 0.34 eV above one group's measured value. This design may miss by another amount.", "quench_ps": 14.4, "barriers_ev": {"electrons": 0.913, "holes": 0.862}, "r2scan_gap_at_one_k_point_ev": 2.332, "largest_force_left_ev_angstrom": 0.038, "structure_from_learned_potential": {"lattice_angstrom": [[9.567, 5.524, 0.0], [-9.567, 5.524, 0.0], [0.0, 0.0, 46.076]], "sites_fractional": [["Ga", 0.0005, 0.5018, 0.6093], ["Ga", 0.169, 0.8354, 0.607], ["Ga", 0.0008, 0.0032, 0.6083], ["Ga", 0.1645, 0.3355, 0.6106], ["Ga", 0.3325, 0.6668, 0.6078], ["Ga", 0.338, 0.1736, 0.6075], ["Ga", 0.4973, 0.5038, 0.6079], ["Ga", 0.6694, 0.8409, 0.6115], ["Ga", 0.5006, 0.0046, 0.6088], ["Ga", 0.6659, 0.3351, 0.6071], ["Ga", 0.835, 0.6686, 0.6112], ["Ga", 0.8327, 0.1731, 0.6071], ["N", 0.1664, 0.6672, 0.5943], ["N", 0.335, 0.004, 0.5944], ["N", 0.1668, 0.1705, 0.5955], ["N", 0.33, 0.4996, 0.5944], ["N", 0.5011, 0.8355, 0.5961], ["N", 0.5021, 0.3406, 0.5936], ["N", 0.6683, 0.6726, 0.597], ["N", 0.8341, 0.0047, 0.5954], ["N", 0.6652, 0.1683, 0.5935], ["N", 0.8347, 0.5033, 0.5956], ["N", 0.9997, 0.8353, 0.5953], ["N", 0.0016, 0.3371, 0.5945], ["Ga", 0.1665, 0.6662, 0.5523], ["Ga", 0.334, 0.0006, 0.5523], ["Ga", 0.1666, 0.1677, 0.5529], ["Ga", 0.3324, 0.4993, 0.5524], ["Ga", 0.5007, 0.8337, 0.5532], ["Ga", 0.5003, 0.3342, 0.552], ["Ga", 0.6674, 0.6679, 0.5536], ["Ga", 0.8331, 0.0002, 0.5528], ["Ga", 0.6663, 0.1667, 0.5519], ["Ga", 0.8339, 0.5008, 0.553], ["Ga", 0.9994, 0.8331, 0.5528], ["Ga", 0.001, 0.3343, 0.5525], ["N", 0.0, 0.5, 0.5387], ["N", 0.1667, 0.8333, 0.5387], ["N", 0.0, 0.0, 0.5387], ["N", 0.1667, 0.3333, 0.5387], ["N", 0.3333, 0.6667, 0.5387], ["N", 0.3333, 0.1667, 0.5387], ["N", 0.5, 0.5, 0.5387], ["N", 0.6667, 0.8333, 0.5387], ["N", 0.5, 0.0, 0.5387], ["N", 0.6667, 0.3333, 0.5387], ["N", 0.8333, 0.6667, 0.5387], ["N", 0.8333, 0.1667, 0.5387], ["Ga", 0.0, 0.5, 0.4962], ["Ga", 0.1667, 0.8333, 0.4962], ["Ga", 0.0, 0.0, 0.4962], ["Ga", 0.1667, 0.3333, 0.4962], ["Ga", 0.3333, 0.6667, 0.4962], ["Ga", 0.3333, 0.1667, 0.4962], ["Ga", 0.5, 0.5, 0.4962], ["Ga", 0.6667, 0.8333, 0.4962], ["Ga", 0.5, 0.0, 0.4962], ["Ga", 0.6667, 0.3333, 0.4962], ["Ga", 0.8333, 0.6667, 0.4962], ["Ga", 0.8333, 0.1667, 0.4962], ["N", 0.1667, 0.6667, 0.4823], ["N", 0.3333, 1.0, 0.4823], ["N", 0.1667, 0.1667, 0.4823], ["N", 0.3333, 0.5, 0.4823], ["N", 0.5, 0.8333, 0.4823], ["N", 0.5, 0.3333, 0.4823], ["N", 0.6667, 0.6667, 0.4823], ["N", 0.8333, 1.0, 0.4823], ["N", 0.6667, 0.1667, 0.4823], ["N", 0.8333, 0.5, 0.4823], ["N", 0.0, 0.8333, 0.4823], ["N", 1.0, 0.3333, 0.4823], ["Ga", 0.1667, 0.6667, 0.4398], ["Ga", 0.3333, 1.0, 0.4398], ["Ga", 0.1667, 0.1667, 0.4398], ["Ga", 0.3333, 0.5, 0.4398], ["Ga", 0.5, 0.8333, 0.4398], ["Ga", 0.5, 0.3333, 0.4398], ["Ga", 0.6667, 0.6667, 0.4398], ["Ga", 0.8333, 1.0, 0.4398], ["Ga", 0.6667, 0.1667, 0.4398], ["Ga", 0.8333, 0.5, 0.4398], ["Ga", 0.0, 0.8333, 0.4398], ["Ga", 1.0, 0.3333, 0.4398], ["N", 0.0, 0.5, 0.4259], ["N", 0.1667, 0.8333, 0.4259], ["N", 0.0, 0.0, 0.4259], ["N", 0.1667, 0.3333, 0.4259], ["N", 0.3333, 0.6667, 0.4259], ["N", 0.3333, 0.1667, 0.4259], ["N", 0.5, 0.5, 0.4259], ["N", 0.6667, 0.8333, 0.4259], ["N", 0.5, 0.0, 0.4259], ["N", 0.6667, 0.3333, 0.4259], ["N", 0.8333, 0.6667, 0.4259], ["N", 0.8333, 0.1667, 0.4259], ["Ga", 0.0, 0.5, 0.3835], ["Ga", 0.1667, 0.8333, 0.3835], ["Ga", 0.0, 0.0, 0.3835], ["Ga", 0.1667, 0.3333, 0.3835], ["Ga", 0.3333, 0.6667, 0.3835], ["Ga", 0.3333, 0.1667, 0.3835], ["Ga", 0.5, 0.5, 0.3835], ["Ga", 0.6667, 0.8333, 0.3835], ["Ga", 0.5, 0.0, 0.3835], ["Ga", 0.6667, 0.3333, 0.3835], ["Ga", 0.8333, 0.6667, 0.3835], ["Ga", 0.8333, 0.1667, 0.3835], ["N", 0.1667, 0.6667, 0.3696], ["N", 0.3333, 1.0, 0.3696], ["N", 0.1667, 0.1667, 0.3696], ["N", 0.3333, 0.5, 0.3696], ["N", 0.5, 0.8333, 0.3696], ["N", 0.5, 0.3333, 0.3696], ["N", 0.6667, 0.6667, 0.3696], ["N", 0.8333, 1.0, 0.3696], ["N", 0.6667, 0.1667, 0.3696], ["N", 0.8333, 0.5, 0.3696], ["N", 0.0, 0.8333, 0.3696], ["N", 1.0, 0.3333, 0.3696], ["H", 0.3333, 1.0, 0.3474], ["H", 0.1667, 0.1667, 0.3474], ["H", 0.3333, 0.5, 0.3474], ["H", 0.5, 0.8333, 0.3474], ["H", 0.6667, 0.6667, 0.3474], ["H", 0.6667, 0.1667, 0.3474], ["H", 0.8333, 0.5, 0.3474], ["H", 0.0, 0.8333, 0.3474], ["H", 1.0, 0.3333, 0.3474], ["Ga", 0.0017, 0.5025, 1.0], ["Ga", 0.1676, 0.834, 0.9987], ["Ga", 0.9994, 0.9994, 0.0004], ["Ga", 0.1658, 0.3329, 0.002], ["Ga", 0.3338, 0.6682, 0.9997], ["Ga", 0.3334, 0.1634, 0.9977], ["Ga", 0.4971, 0.4971, 0.0006], ["Ga", 0.6645, 0.8315, 0.0011], ["Ga", 0.4993, 0.9988, 0.9994], ["Ga", 0.6674, 0.3307, 0.9998], ["Ga", 0.8301, 0.6664, 0.9984], ["Ga", 0.8307, 0.1657, 0.0014], ["N", 0.1685, 0.6698, 0.014], ["N", 0.3329, 0.9991, 0.0134], ["N", 0.1688, 0.1656, 0.0136], ["N", 0.3317, 0.5004, 0.0141], ["N", 0.4984, 0.8335, 0.0144], ["N", 0.499, 0.3298, 0.0132], ["N", 0.6642, 0.6639, 0.0142], ["N", 0.8328, 0.9993, 0.0141], ["N", 0.6649, 0.1641, 0.0143], ["N", 0.8325, 0.5004, 0.0129], ["N", 0.9998, 0.8325, 0.0129], ["N", 0.9981, 0.3336, 0.0143], ["Ga", 0.1674, 0.6677, 0.0561], ["Ga", 0.3333, 0.9999, 0.0558], ["Ga", 0.1676, 0.1662, 0.0562], ["Ga", 0.3336, 0.5008, 0.0564], ["Ga", 0.4995, 0.8336, 0.0564], ["Ga", 0.4997, 0.3323, 0.0558], ["Ga", 0.6668, 0.6662, 0.0563], ["Ga", 0.8333, 0.9997, 0.0565], ["Ga", 0.666, 0.1661, 0.0565], ["Ga", 0.8331, 0.5003, 0.0557], ["Ga", 0.0002, 0.8328, 0.0557], ["Ga", 0.9997, 0.3337, 0.0566], ["N", 0.0, 0.5, 0.0703], ["N", 0.1667, 0.8333, 0.0703], ["N", 0.0, 0.0, 0.0703], ["N", 0.1667, 0.3333, 0.0703], ["N", 0.3333, 0.6667, 0.0703], ["N", 0.3333, 0.1667, 0.0703], ["N", 0.5, 0.5, 0.0703], ["N", 0.6667, 0.8333, 0.0703], ["N", 0.5, 0.0, 0.0703], ["N", 0.6667, 0.3333, 0.0703], ["N", 0.8333, 0.6667, 0.0703], ["N", 0.8333, 0.1667, 0.0703], ["Ga", 0.0, 0.5, 0.1127], ["Ga", 0.1667, 0.8333, 0.1127], ["Ga", 0.0, 0.0, 0.1127], ["Ga", 0.1667, 0.3333, 0.1127], ["Ga", 0.3333, 0.6667, 0.1127], ["Ga", 0.3333, 0.1667, 0.1127], ["Ga", 0.5, 0.5, 0.1127], ["Ga", 0.6667, 0.8333, 0.1127], ["Ga", 0.5, 0.0, 0.1127], ["Ga", 0.6667, 0.3333, 0.1127], ["Ga", 0.8333, 0.6667, 0.1127], ["Ga", 0.8333, 0.1667, 0.1127], ["N", 0.1667, 0.6667, 0.1266], ["N", 0.3333, 1.0, 0.1266], ["N", 0.1667, 0.1667, 0.1266], ["N", 0.3333, 0.5, 0.1266], ["N", 0.5, 0.8333, 0.1266], ["N", 0.5, 0.3333, 0.1266], ["N", 0.6667, 0.6667, 0.1266], ["N", 0.8333, 1.0, 0.1266], ["N", 0.6667, 0.1667, 0.1266], ["N", 0.8333, 0.5, 0.1266], ["N", 0.0, 0.8333, 0.1266], ["N", 1.0, 0.3333, 0.1266], ["Ga", 0.1667, 0.6667, 0.1691], ["Ga", 0.3333, 1.0, 0.1691], ["Ga", 0.1667, 0.1667, 0.1691], ["Ga", 0.3333, 0.5, 0.1691], ["Ga", 0.5, 0.8333, 0.1691], ["Ga", 0.5, 0.3333, 0.1691], ["Ga", 0.6667, 0.6667, 0.1691], ["Ga", 0.8333, 1.0, 0.1691], ["Ga", 0.6667, 0.1667, 0.1691], ["Ga", 0.8333, 0.5, 0.1691], ["Ga", 0.0, 0.8333, 0.1691], ["Ga", 1.0, 0.3333, 0.1691], ["N", 0.0, 0.5, 0.183], ["N", 0.1667, 0.8333, 0.183], ["N", 0.0, 0.0, 0.183], ["N", 0.1667, 0.3333, 0.183], ["N", 0.3333, 0.6667, 0.183], ["N", 0.3333, 0.1667, 0.183], ["N", 0.5, 0.5, 0.183], ["N", 0.6667, 0.8333, 0.183], ["N", 0.5, 0.0, 0.183], ["N", 0.6667, 0.3333, 0.183], ["N", 0.8333, 0.6667, 0.183], ["N", 0.8333, 0.1667, 0.183], ["Ga", 0.0, 0.5, 0.2255], ["Ga", 0.1667, 0.8333, 0.2255], ["Ga", 0.0, 0.0, 0.2255], ["Ga", 0.1667, 0.3333, 0.2255], ["Ga", 0.3333, 0.6667, 0.2255], ["Ga", 0.3333, 0.1667, 0.2255], ["Ga", 0.5, 0.5, 0.2255], ["Ga", 0.6667, 0.8333, 0.2255], ["Ga", 0.5, 0.0, 0.2255], ["Ga", 0.6667, 0.3333, 0.2255], ["Ga", 0.8333, 0.6667, 0.2255], ["Ga", 0.8333, 0.1667, 0.2255], ["N", 0.1667, 0.6667, 0.2394], ["N", 0.3333, 1.0, 0.2394], ["N", 0.1667, 0.1667, 0.2394], ["N", 0.3333, 0.5, 0.2394], ["N", 0.5, 0.8333, 0.2394], ["N", 0.5, 0.3333, 0.2394], ["N", 0.6667, 0.6667, 0.2394], ["N", 0.8333, 1.0, 0.2394], ["N", 0.6667, 0.1667, 0.2394], ["N", 0.8333, 0.5, 0.2394], ["N", 0.0, 0.8333, 0.2394], ["N", 1.0, 0.3333, 0.2394], ["H", 0.3333, 1.0, 0.2615], ["H", 0.1667, 0.1667, 0.2615], ["H", 0.3333, 0.5, 0.2615], ["H", 0.5, 0.8333, 0.2615], ["H", 0.6667, 0.6667, 0.2615], ["H", 0.6667, 0.1667, 0.2615], ["H", 0.8333, 0.5, 0.2615], ["H", 0.0, 0.8333, 0.2615], ["H", 1.0, 0.3333, 0.2615], ["Zn", 0.1544, 0.3149, 0.756], ["O", 0.2428, 0.2058, 0.7501], ["Zn", 0.9919, 0.8404, 0.9413], ["O", 0.8272, 0.0411, 0.8637], ["O", 0.9574, 0.2362, 0.7504], ["O", 0.524, 0.0173, 0.6485], ["Zn", 0.718, 0.5825, 0.8395], ["Zn", 0.9808, 0.0162, 0.8752], ["O", 0.3599, 0.044, 0.7457], ["O", 0.8363, 0.17, 0.9603], ["O", 0.6524, 0.9948, 0.9155], ["O", 0.2511, 0.6464, 0.8053], ["O", 0.4353, 0.6399, 0.6989], ["O", 0.9992, 0.017, 0.9595], ["O", 0.7251, 0.072, 0.8029], ["Ti", 0.3176, 0.6511, 0.7272], ["O", 0.5647, 0.7576, 0.8042], ["O", 0.1963, 0.8791, 0.7963], ["Zn", 0.1849, 0.0078, 0.6619], ["O", 0.4405, 0.7792, 0.7552], ["O", 0.1672, 0.4987, 0.9141], ["Ti", 0.3496, 0.8749, 0.8763], ["O", 0.2134, 0.0323, 0.7022], ["O", 0.1839, 0.834, 0.6468], ["O", 0.0458, 0.4484, 0.8626], ["O", 0.696, 0.5192, 0.8015], ["O", 0.036, 0.7066, 0.693], ["Ti", 0.8574, 0.9694, 0.6743], ["Zn", 0.5728, 0.1064, 0.8235], ["Zn", 0.5552, 0.7775, 0.8476], ["O", 0.0218, 0.1964, 0.9077], ["Ti", 0.4952, 0.49, 0.8831], ["O", 0.3153, 0.3941, 0.9016], ["O", 0.6596, 0.4858, 0.6888], ["Zn", 0.3232, 0.4857, 0.9406], ["Ti", 0.8, 0.1439, 0.7273], ["O", 0.1268, 0.2077, 0.8593], ["O", 0.4602, 0.4808, 0.6479], ["Ti", 0.3175, 0.5072, 0.672], ["O", 0.5206, 0.678, 0.9144], ["O", 0.663, 0.3034, 0.9598], ["O", 0.3437, 0.1813, 0.6471], ["Ti", 0.2037, 0.5935, 0.8448], ["Zn", 0.6524, 0.6358, 0.9395], ["O", 0.4699, 0.9566, 0.791], ["O", 0.8345, 0.2148, 0.6464], ["O", 0.2707, 0.4627, 0.8478], ["O", 0.2496, 0.9597, 0.9001], ["O", 0.694, 0.8809, 0.6516], ["O", 0.7107, 0.2372, 0.7432], ["O", 0.2277, 0.1227, 0.8162], ["Ti", 0.2001, 0.9548, 0.8324], ["O", 0.034, 0.8967, 0.8493], ["O", 0.1484, 0.3504, 0.6509], ["O", 0.8441, 0.8299, 0.6966], ["O", 0.1648, 0.5072, 0.6943], ["Zn", 0.907, 0.1893, 0.7916], ["O", 0.6405, 0.8192, 0.9619], ["Ti", 0.6095, 0.9097, 0.7809], ["O", 0.6082, 0.6456, 0.8594], ["Zn", 0.5068, 0.8596, 0.6762], ["Zn", 0.5071, 0.2148, 0.8733], ["O", 0.8425, 0.6668, 0.6507], ["O", 0.7907, 0.2591, 0.9055], ["Zn", 0.2802, 0.0923, 0.7786], ["O", 0.3771, 0.0317, 0.8506], ["O", 0.0998, 0.2822, 0.801], ["Ti", 0.712, 0.0852, 0.8785], ["O", 0.3172, 0.7932, 0.6951], ["Zn", 0.5419, 0.1271, 0.7625], ["O", 0.3595, 0.8289, 0.9161], ["O", 0.3373, 0.6693, 0.9589], ["O", 0.8259, 0.6902, 0.9591], ["O", 0.3467, 0.1493, 0.9571], ["O", 0.1941, 0.7231, 0.7465], ["O", 0.8319, 0.5584, 0.7269], ["O", 0.5024, 0.998, 0.9589], ["O", 0.2814, 0.5097, 0.752], ["O", 0.471, 0.353, 0.8583], ["O", 0.0015, 0.0006, 0.6492], ["Ti", 0.0047, 0.7491, 0.8799], ["O", 0.1752, 0.8516, 0.9576], ["Ti", 0.3442, 0.1928, 0.7207], ["Zn", 0.2279, 0.8792, 0.7196], ["O", 0.3933, 0.4135, 0.7994], ["Ti", 0.6733, 0.1698, 0.9357], ["Ti", 0.2291, 0.2932, 0.8258], ["O", 0.1753, 0.7689, 0.8544], ["Ti", 0.5413, 0.3884, 0.7867], ["O", 0.1535, 0.3207, 0.9615], ["Ti", 0.495, 0.3471, 0.6679], ["Ti", 0.6429, 0.1713, 0.6721], ["Ti", 0.8409, 0.6608, 0.6896], ["Ti", 0.5219, 0.8176, 0.9343], ["O", 0.482, 0.4792, 0.9607], ["O", 0.5111, 0.2164, 0.7976], ["O", 0.9473, 0.8536, 0.9011], ["O", 0.0186, 0.5089, 0.6498], ["Ti", 0.6973, 0.3905, 0.7212], ["O", 0.545, 0.3595, 0.746], ["O", 0.0346, 0.5348, 0.9612], ["Zn", 0.5085, 0.3252, 0.9408], ["O", 0.5441, 0.9444, 0.8608], ["O", 0.5112, 0.1482, 0.9132], ["O", 0.8227, 0.3215, 0.6942], ["Zn", 0.3961, 0.587, 0.789], ["Ti", 0.2901, 0.7936, 0.7796], ["Ti", 0.3374, 0.9946, 0.9344], ["O", 0.9281, 0.1483, 0.6934], ["O", 0.6001, 0.4697, 0.9104], ["Ti", 0.1542, 0.6812, 0.6715], ["O", 0.0549, 0.6735, 0.9088], ["O", 0.685, 0.2277, 0.856], ["Ti", 0.9979, 0.1736, 0.9455], ["O", 0.6527, 0.0392, 0.696], ["O", 0.3277, 0.6514, 0.6482], ["O", 0.3606, 0.3339, 0.695], ["O", 0.3553, 0.7063, 0.8656], ["O", 0.8611, 0.5848, 0.8641], ["Ti", 0.1501, 0.3595, 0.8842], ["Zn", 0.8518, 0.4049, 0.8731], ["Ti", 0.9737, 0.3323, 0.6724], ["O", 0.7217, 0.9804, 0.7484], ["O", 0.5264, 0.218, 0.6958], ["O", 0.6316, 0.31, 0.6462], ["Ti", 0.1601, 0.6337, 0.9345]]}, "structure_after_r2scan": {"lattice_angstrom": [[9.567, 5.524, 0.0], [-9.567, 5.524, 0.0], [0.0, 0.0, 46.076]], "sites_fractional": [["Ga", 0.9986, 0.4979, 0.6094], ["Ga", 0.1671, 0.8313, 0.6071], ["Ga", 0.9981, 0.9994, 0.6084], ["Ga", 0.162, 0.3313, 0.6103], ["Ga", 0.331, 0.6627, 0.6085], ["Ga", 0.3354, 0.1693, 0.6073], ["Ga", 0.4953, 0.4996, 0.6084], ["Ga", 0.6679, 0.8377, 0.6114], ["Ga", 0.4989, 0.0011, 0.6083], ["Ga", 0.664, 0.3318, 0.607], ["Ga", 0.8331, 0.665, 0.6112], ["Ga", 0.8305, 0.1706, 0.6079], ["N", 0.1655, 0.6638, 0.5947], ["N", 0.3328, 0.0001, 0.5943], ["N", 0.1646, 0.1669, 0.5954], ["N", 0.3285, 0.4963, 0.5946], ["N", 0.4993, 0.8317, 0.5961], ["N", 0.4998, 0.3371, 0.5938], ["N", 0.6662, 0.6688, 0.5972], ["N", 0.8324, 0.0023, 0.5956], ["N", 0.6639, 0.1657, 0.5934], ["N", 0.8332, 0.5, 0.5956], ["N", 0.9981, 0.8319, 0.5954], ["N", 0.9995, 0.3338, 0.5947], ["Ga", 0.1665, 0.6658, 0.5525], ["Ga", 0.3337, 0.0001, 0.5523], ["Ga", 0.1662, 0.1673, 0.5529], ["Ga", 0.3323, 0.499, 0.5526], ["Ga", 0.5003, 0.8331, 0.5532], ["Ga", 0.5001, 0.3341, 0.552], ["Ga", 0.667, 0.6673, 0.5537], ["Ga", 0.8329, 0.0002, 0.5529], ["Ga", 0.6664, 0.1664, 0.5519], ["Ga", 0.8338, 0.5005, 0.553], ["Ga", 0.9993, 0.8328, 0.5529], ["Ga", 0.0005, 0.3338, 0.5527], ["N", 0.0, 0.5, 0.5387], ["N", 0.1667, 0.8333, 0.5387], ["N", 0.0, 0.0, 0.5387], ["N", 0.1667, 0.3333, 0.5387], ["N", 0.3333, 0.6667, 0.5387], ["N", 0.3333, 0.1667, 0.5387], ["N", 0.5, 0.5, 0.5387], ["N", 0.6667, 0.8333, 0.5387], ["N", 0.5, 0.0, 0.5387], ["N", 0.6667, 0.3333, 0.5387], ["N", 0.8333, 0.6667, 0.5387], ["N", 0.8333, 0.1667, 0.5387], ["Ga", 0.0, 0.5, 0.4962], ["Ga", 0.1667, 0.8333, 0.4962], ["Ga", 0.0, 0.0, 0.4962], ["Ga", 0.1667, 0.3333, 0.4962], ["Ga", 0.3333, 0.6667, 0.4962], ["Ga", 0.3333, 0.1667, 0.4962], ["Ga", 0.5, 0.5, 0.4962], ["Ga", 0.6667, 0.8333, 0.4962], ["Ga", 0.5, 0.0, 0.4962], ["Ga", 0.6667, 0.3333, 0.4962], ["Ga", 0.8333, 0.6667, 0.4962], ["Ga", 0.8333, 0.1667, 0.4962], ["N", 0.1667, 0.6667, 0.4823], ["N", 0.3333, 1.0, 0.4823], ["N", 0.1667, 0.1667, 0.4823], ["N", 0.3333, 0.5, 0.4823], ["N", 0.5, 0.8333, 0.4823], ["N", 0.5, 0.3333, 0.4823], ["N", 0.6667, 0.6667, 0.4823], ["N", 0.8333, 1.0, 0.4823], ["N", 0.6667, 0.1667, 0.4823], ["N", 0.8333, 0.5, 0.4823], ["N", 0.0, 0.8333, 0.4823], ["N", 1.0, 0.3333, 0.4823], ["Ga", 0.1667, 0.6667, 0.4398], ["Ga", 0.3333, 1.0, 0.4398], ["Ga", 0.1667, 0.1667, 0.4398], ["Ga", 0.3333, 0.5, 0.4398], ["Ga", 0.5, 0.8333, 0.4398], ["Ga", 0.5, 0.3333, 0.4398], ["Ga", 0.6667, 0.6667, 0.4398], ["Ga", 0.8333, 1.0, 0.4398], ["Ga", 0.6667, 0.1667, 0.4398], ["Ga", 0.8333, 0.5, 0.4398], ["Ga", 0.0, 0.8333, 0.4398], ["Ga", 1.0, 0.3333, 0.4398], ["N", 0.0, 0.5, 0.4259], ["N", 0.1667, 0.8333, 0.4259], ["N", 0.0, 0.0, 0.4259], ["N", 0.1667, 0.3333, 0.4259], ["N", 0.3333, 0.6667, 0.4259], ["N", 0.3333, 0.1667, 0.4259], ["N", 0.5, 0.5, 0.4259], ["N", 0.6667, 0.8333, 0.4259], ["N", 0.5, 0.0, 0.4259], ["N", 0.6667, 0.3333, 0.4259], ["N", 0.8333, 0.6667, 0.4259], ["N", 0.8333, 0.1667, 0.4259], ["Ga", 0.0, 0.5, 0.3835], ["Ga", 0.1667, 0.8333, 0.3835], ["Ga", 0.0, 0.0, 0.3835], ["Ga", 0.1667, 0.3333, 0.3835], ["Ga", 0.3333, 0.6667, 0.3835], ["Ga", 0.3333, 0.1667, 0.3835], ["Ga", 0.5, 0.5, 0.3835], ["Ga", 0.6667, 0.8333, 0.3835], ["Ga", 0.5, 0.0, 0.3835], ["Ga", 0.6667, 0.3333, 0.3835], ["Ga", 0.8333, 0.6667, 0.3835], ["Ga", 0.8333, 0.1667, 0.3835], ["N", 0.1667, 0.6667, 0.3696], ["N", 0.3333, 1.0, 0.3696], ["N", 0.1667, 0.1667, 0.3696], ["N", 0.3333, 0.5, 0.3696], ["N", 0.5, 0.8333, 0.3696], ["N", 0.5, 0.3333, 0.3696], ["N", 0.6667, 0.6667, 0.3696], ["N", 0.8333, 1.0, 0.3696], ["N", 0.6667, 0.1667, 0.3696], ["N", 0.8333, 0.5, 0.3696], ["N", 0.0, 0.8333, 0.3696], ["N", 1.0, 0.3333, 0.3696], ["H", 0.3333, 1.0, 0.3474], ["H", 0.1667, 0.1667, 0.3474], ["H", 0.3333, 0.5, 0.3474], ["H", 0.5, 0.8333, 0.3474], ["H", 0.6667, 0.6667, 0.3474], ["H", 0.6667, 0.1667, 0.3474], ["H", 0.8333, 0.5, 0.3474], ["H", 0.0, 0.8333, 0.3474], ["H", 1.0, 0.3333, 0.3474], ["Ga", 0.0044, 0.5039, 0.9999], ["Ga", 0.1703, 0.8356, 0.9989], ["Ga", 0.0016, 0.0008, 0.0004], ["Ga", 0.1682, 0.3339, 0.0019], ["Ga", 0.3357, 0.6696, 0.9999], ["Ga", 0.3359, 0.1646, 0.9979], ["Ga", 0.4985, 0.498, 0.001], ["Ga", 0.6665, 0.8322, 0.0014], ["Ga", 0.5015, 0.9995, 0.9997], ["Ga", 0.67, 0.3314, 0.0001], ["Ga", 0.8334, 0.6681, 0.999], ["Ga", 0.8335, 0.1668, 0.0014], ["N", 0.1704, 0.6711, 0.0141], ["N", 0.3355, 0.0005, 0.0135], ["N", 0.171, 0.1666, 0.0137], ["N", 0.3332, 0.5017, 0.0142], ["N", 0.5006, 0.8343, 0.0145], ["N", 0.5015, 0.3309, 0.0134], ["N", 0.6662, 0.6646, 0.0144], ["N", 0.835, 1.0, 0.0142], ["N", 0.6674, 0.1648, 0.0145], ["N", 0.8352, 0.5011, 0.013], ["N", 0.0029, 0.8346, 0.0132], ["N", 0.0006, 0.3349, 0.0143], ["Ga", 0.1676, 0.6679, 0.0561], ["Ga", 0.3335, 0.0001, 0.0558], ["Ga", 0.1679, 0.1663, 0.0561], ["Ga", 0.3336, 0.5009, 0.0565], ["Ga", 0.4997, 0.8336, 0.0564], ["Ga", 0.4998, 0.3324, 0.0559], ["Ga", 0.6669, 0.6663, 0.0564], ["Ga", 0.8336, 0.9999, 0.0565], ["Ga", 0.6663, 0.1661, 0.0565], ["Ga", 0.8336, 0.5004, 0.0558], ["Ga", 0.0007, 0.8333, 0.0558], ["Ga", 1.0, 0.334, 0.0565], ["N", 0.0, 0.5, 0.0703], ["N", 0.1667, 0.8333, 0.0703], ["N", 0.0, 0.0, 0.0703], ["N", 0.1667, 0.3333, 0.0703], ["N", 0.3333, 0.6667, 0.0703], ["N", 0.3333, 0.1667, 0.0703], ["N", 0.5, 0.5, 0.0703], ["N", 0.6667, 0.8333, 0.0703], ["N", 0.5, 0.0, 0.0703], ["N", 0.6667, 0.3333, 0.0703], ["N", 0.8333, 0.6667, 0.0703], ["N", 0.8333, 0.1667, 0.0703], ["Ga", 0.0, 0.5, 0.1127], ["Ga", 0.1667, 0.8333, 0.1127], ["Ga", 0.0, 0.0, 0.1127], ["Ga", 0.1667, 0.3333, 0.1127], ["Ga", 0.3333, 0.6667, 0.1127], ["Ga", 0.3333, 0.1667, 0.1127], ["Ga", 0.5, 0.5, 0.1127], ["Ga", 0.6667, 0.8333, 0.1127], ["Ga", 0.5, 0.0, 0.1127], ["Ga", 0.6667, 0.3333, 0.1127], ["Ga", 0.8333, 0.6667, 0.1127], ["Ga", 0.8333, 0.1667, 0.1127], ["N", 0.1667, 0.6667, 0.1266], ["N", 0.3333, 1.0, 0.1266], ["N", 0.1667, 0.1667, 0.1266], ["N", 0.3333, 0.5, 0.1266], ["N", 0.5, 0.8333, 0.1266], ["N", 0.5, 0.3333, 0.1266], ["N", 0.6667, 0.6667, 0.1266], ["N", 0.8333, 1.0, 0.1266], ["N", 0.6667, 0.1667, 0.1266], ["N", 0.8333, 0.5, 0.1266], ["N", 0.0, 0.8333, 0.1266], ["N", 1.0, 0.3333, 0.1266], ["Ga", 0.1667, 0.6667, 0.1691], ["Ga", 0.3333, 1.0, 0.1691], ["Ga", 0.1667, 0.1667, 0.1691], ["Ga", 0.3333, 0.5, 0.1691], ["Ga", 0.5, 0.8333, 0.1691], ["Ga", 0.5, 0.3333, 0.1691], ["Ga", 0.6667, 0.6667, 0.1691], ["Ga", 0.8333, 1.0, 0.1691], ["Ga", 0.6667, 0.1667, 0.1691], ["Ga", 0.8333, 0.5, 0.1691], ["Ga", 0.0, 0.8333, 0.1691], ["Ga", 1.0, 0.3333, 0.1691], ["N", 0.0, 0.5, 0.183], ["N", 0.1667, 0.8333, 0.183], ["N", 0.0, 0.0, 0.183], ["N", 0.1667, 0.3333, 0.183], ["N", 0.3333, 0.6667, 0.183], ["N", 0.3333, 0.1667, 0.183], ["N", 0.5, 0.5, 0.183], ["N", 0.6667, 0.8333, 0.183], ["N", 0.5, 0.0, 0.183], ["N", 0.6667, 0.3333, 0.183], ["N", 0.8333, 0.6667, 0.183], ["N", 0.8333, 0.1667, 0.183], ["Ga", 0.0, 0.5, 0.2255], ["Ga", 0.1667, 0.8333, 0.2255], ["Ga", 0.0, 0.0, 0.2255], ["Ga", 0.1667, 0.3333, 0.2255], ["Ga", 0.3333, 0.6667, 0.2255], ["Ga", 0.3333, 0.1667, 0.2255], ["Ga", 0.5, 0.5, 0.2255], ["Ga", 0.6667, 0.8333, 0.2255], ["Ga", 0.5, 0.0, 0.2255], ["Ga", 0.6667, 0.3333, 0.2255], ["Ga", 0.8333, 0.6667, 0.2255], ["Ga", 0.8333, 0.1667, 0.2255], ["N", 0.1667, 0.6667, 0.2394], ["N", 0.3333, 1.0, 0.2394], ["N", 0.1667, 0.1667, 0.2394], ["N", 0.3333, 0.5, 0.2394], ["N", 0.5, 0.8333, 0.2394], ["N", 0.5, 0.3333, 0.2394], ["N", 0.6667, 0.6667, 0.2394], ["N", 0.8333, 1.0, 0.2394], ["N", 0.6667, 0.1667, 0.2394], ["N", 0.8333, 0.5, 0.2394], ["N", 0.0, 0.8333, 0.2394], ["N", 1.0, 0.3333, 0.2394], ["H", 0.3333, 1.0, 0.2615], ["H", 0.1667, 0.1667, 0.2615], ["H", 0.3333, 0.5, 0.2615], ["H", 0.5, 0.8333, 0.2615], ["H", 0.6667, 0.6667, 0.2615], ["H", 0.6667, 0.1667, 0.2615], ["H", 0.8333, 0.5, 0.2615], ["H", 0.0, 0.8333, 0.2615], ["H", 1.0, 0.3333, 0.2615], ["Zn", 0.1378, 0.2992, 0.756], ["O", 0.2241, 0.1885, 0.7495], ["Zn", 0.9984, 0.841, 0.9416], ["O", 0.8305, 0.0376, 0.8647], ["O", 0.9422, 0.2209, 0.7503], ["O", 0.5214, 0.0123, 0.6479], ["Zn", 0.6987, 0.5498, 0.841], ["Zn", 0.9852, 0.0156, 0.8768], ["O", 0.349, 0.0332, 0.7461], ["O", 0.8403, 0.1705, 0.9606], ["O", 0.6551, 0.9932, 0.9165], ["O", 0.2406, 0.6375, 0.8051], ["O", 0.4144, 0.6085, 0.7009], ["O", 0.0033, 0.0188, 0.9596], ["O", 0.7105, 0.0529, 0.8034], ["Ti", 0.3029, 0.6334, 0.7283], ["O", 0.5496, 0.743, 0.8046], ["O", 0.1848, 0.8697, 0.7963], ["Zn", 0.179, 0.0012, 0.6617], ["O", 0.4269, 0.7632, 0.7552], ["O", 0.1776, 0.4993, 0.9146], ["Ti", 0.3491, 0.8701, 0.8765], ["O", 0.2085, 0.02, 0.7019], ["O", 0.179, 0.8264, 0.6471], ["O", 0.0461, 0.4445, 0.8643], ["O", 0.6842, 0.514, 0.801], ["O", 0.0299, 0.6971, 0.6934], ["Ti", 0.8522, 0.9594, 0.6743], ["Zn", 0.5731, 0.0991, 0.8241], ["Zn", 0.5521, 0.7706, 0.8478], ["O", 0.031, 0.1982, 0.9077], ["Ti", 0.5131, 0.5006, 0.8855], ["O", 0.3268, 0.3972, 0.8999], ["O", 0.6528, 0.4784, 0.6886], ["Zn", 0.3274, 0.4864, 0.9398], ["Ti", 0.7851, 0.1307, 0.7271], ["O", 0.1328, 0.2043, 0.8598], ["O", 0.4543, 0.4713, 0.6483], ["Ti", 0.3162, 0.4924, 0.6712], ["O", 0.5198, 0.6773, 0.9147], ["O", 0.6669, 0.3027, 0.9603], ["O", 0.3397, 0.1727, 0.6469], ["Ti", 0.1974, 0.5903, 0.8449], ["Zn", 0.6584, 0.6436, 0.9414], ["O", 0.4577, 0.9429, 0.7909], ["O", 0.8255, 0.2078, 0.647], ["O", 0.2624, 0.4554, 0.8459], ["O", 0.2549, 0.9613, 0.9005], ["O", 0.6912, 0.8738, 0.6516], ["O", 0.6964, 0.2235, 0.7429], ["O", 0.2268, 0.1172, 0.8156], ["Ti", 0.2009, 0.9525, 0.8327], ["O", 0.0397, 0.8977, 0.8509], ["O", 0.1444, 0.3406, 0.6507], ["O", 0.8376, 0.8199, 0.697], ["O", 0.1433, 0.482, 0.6947], ["Zn", 0.8897, 0.1704, 0.791], ["O", 0.6427, 0.8155, 0.9622], ["Ti", 0.5946, 0.8931, 0.7807], ["O", 0.6168, 0.6508, 0.8608], ["Zn", 0.4937, 0.8576, 0.6752], ["Zn", 0.514, 0.2121, 0.8736], ["O", 0.8401, 0.6606, 0.6507], ["O", 0.7945, 0.2551, 0.906], ["Zn", 0.2433, 0.063, 0.7767], ["O", 0.3785, 0.0289, 0.8509], ["O", 0.0815, 0.2644, 0.8007], ["Ti", 0.7134, 0.0796, 0.8791], ["O", 0.3089, 0.7761, 0.6954], ["Zn", 0.5292, 0.1157, 0.7637], ["O", 0.3621, 0.8286, 0.9161], ["O", 0.3411, 0.6742, 0.9593], ["O", 0.8329, 0.6935, 0.96], ["O", 0.3531, 0.1523, 0.9575], ["O", 0.1819, 0.7101, 0.7463], ["O", 0.8219, 0.5472, 0.727], ["O", 0.5054, 0.9968, 0.9593], ["O", 0.264, 0.4941, 0.7537], ["O", 0.5151, 0.3738, 0.8598], ["O", 0.9972, 0.9932, 0.6493], ["Ti", 0.0008, 0.7425, 0.8798], ["O", 0.1802, 0.8541, 0.9579], ["Ti", 0.3348, 0.1812, 0.7211], ["Zn", 0.2189, 0.8654, 0.7193], ["O", 0.3821, 0.3982, 0.7996], ["Ti", 0.6774, 0.169, 0.9362], ["Ti", 0.2166, 0.2833, 0.8244], ["O", 0.1734, 0.7647, 0.8548], ["Ti", 0.5333, 0.3759, 0.7869], ["O", 0.1573, 0.3217, 0.9616], ["Ti", 0.4895, 0.3303, 0.6687], ["Ti", 0.6539, 0.1693, 0.6698], ["Ti", 0.8334, 0.6507, 0.6897], ["Ti", 0.5229, 0.8167, 0.9348], ["O", 0.4828, 0.4812, 0.9612], ["O", 0.5209, 0.214, 0.799], ["O", 0.9467, 0.8481, 0.9018], ["O", 0.0169, 0.5034, 0.6497], ["Ti", 0.6865, 0.3784, 0.7211], ["O", 0.5328, 0.3452, 0.7458], ["O", 0.0397, 0.5358, 0.9612], ["Zn", 0.5151, 0.3293, 0.9418], ["O", 0.543, 0.938, 0.8619], ["O", 0.516, 0.1483, 0.9137], ["O", 0.8193, 0.3124, 0.6947], ["Zn", 0.3826, 0.5716, 0.7902], ["Ti", 0.2778, 0.7826, 0.7796], ["Ti", 0.343, 0.9973, 0.9346], ["O", 0.9235, 0.1404, 0.6931], ["O", 0.615, 0.4815, 0.9135], ["Ti", 0.1449, 0.6717, 0.6708], ["O", 0.0605, 0.6742, 0.9088], ["O", 0.689, 0.22, 0.8564], ["Ti", 0.0026, 0.1752, 0.9455], ["O", 0.646, 0.0314, 0.6952], ["O", 0.326, 0.6433, 0.649], ["O", 0.3514, 0.319, 0.6951], ["O", 0.352, 0.7, 0.8653], ["O", 0.8593, 0.577, 0.8644], ["Ti", 0.1577, 0.3601, 0.8834], ["Zn", 0.8525, 0.399, 0.874], ["Ti", 0.981, 0.3293, 0.6753], ["O", 0.7076, 0.9677, 0.7483], ["O", 0.523, 0.2123, 0.6954], ["O", 0.6288, 0.3041, 0.6459], ["Ti", 0.1649, 0.6335, 0.9344]]}, "definitions": "The barrier for holes is the channel's valence edge less the insulator's, and that for electrons is the insulator's conduction edge less the channel's. By our own rule, the glass's valence edge passes over one filled level for every 20 anions, which in oxides usually puts it 0.2 to 0.7 eV under the highest, and with nitrogen can put it further. Its conduction edge passes over up to as many empty levels that are spread over fewer than ten atoms.", "notes_on_the_results": {"known_limit": "Against 12 measured cases on GaN and SiC, ten of this method's conduction edges were within about 0.8 eV, as often high as low. MgO's was about 3 eV too low, and that of an oxide of Al and Ti 1.5 eV too high. So a change in the barrier for electrons between insulators was no better than predicting none. "}, "run_times": ["r²SCAN and HSE06 on the channel's crystal (4 atoms): 11 s on 16 vCPUs (Intel Xeon).", "melt, quench and vibrations of the glass with PET-MAD, 6 runs (117 atoms): 964 to 1,126 s each on 4 vCPUs (Intel Xeon).", "r²SCAN relaxation of the glass in the DFT code, 6 runs (117 atoms): 205 to 996 s each on 16 vCPUs (AMD EPYC, Intel Xeon).", "levels of the glass in the DFT code, once with HSE06 and twice with dielectric-dependent PBE0, 6 runs (117 atoms): 366 to 647 s each on 16 vCPUs (AMD EPYC, Intel Xeon).", "melt and quench of the insulator on the channel with PET-MAD, 10 runs (294 atoms): 1,125 to 1,702 s each on 16 vCPUs (AMD EPYC).", "r²SCAN relaxation of the stack in the DFT code, 10 runs (384 atoms): 372 to 814 s each on 16 vCPUs (AMD EPYC, Intel Xeon)."]}